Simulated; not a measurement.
{"series": "Nb in place of the oxide's cation at the interface, for amorphous HfO₂ between electrodes, by the electrode", "what_changes": "the electrode", "about": "These values are gathered from the members' own records, and the series may have further members that aren't given here. A pair of members is compared in the methods that have both. The methods disagree on it if two put it in opposite orders, each by more than any stated margin, and it's otherwise too close to tell if one is within that margin. Signs are counted likewise. A percentage is null where the mean size is within the margin. Agreement between methods doesn't show that they're right.", "quantities": [{"quantity": "the formation energy at the electrode's Fermi level, with atoms from their elements, in eV", "methods_and_checks": ["Plane-wave PAW DFT, with waves that fade out about a cutoff of 510 eV and end at 561, a shifted 2×2×1 k-mesh and 0.2 eV of Gaussian smearing, extrapolated to none. The meta-GGA r²SCAN relaxed all the atoms, and so did the screened hybrid HSE06 for a defect that was put over 3.5 Å into the oxide. The other values, with the meta-GGA LAK's and the GGA PBEsol's, are single points on r²SCAN's structures. Each functional's last run had a search for lower electronic states, and a free spin unless a note says otherwise. A hybrid gives the oxide the widest gap of these, and is the least suited to the metal. Against 10 measured barriers for electrons, in stacks with stoichiometric interfaces, HSE06 was 1.34 eV off on average (42% of their size), mostly too low. That failed our check, as it did no better between like cases than predicting no change. Against 8 measured barriers for electrons, in stacks with oxidised interfaces, HSE06 was 0.80 eV off on average (25% of their size), mostly too low. That failed our check, as it did no better between like cases than predicting no change. A defect's shift of the barrier had the measured sign in 9 of 9 cases in HSE06, as a median over sites, though 7 of those medians were under 0.1 eV. No formation energy or size of a shift was checked. The members also differ in their sites' own bonding. Each stack has its own density, of 6 to 11 × 10¹³ defects per cm², and no energy is corrected to a lone defect."], "members": [{"member": "Ru(0001), 2.5 Å from the electrode's outer plane at interface 1, where Hf108 had five O and three Ru", "note": "With a free spin HSE06 makes a false magnet of this electrode (0.26 μB on its average atom), so its values here have no spin. ", "HSE06": 2.44, "LAK": 2.19, "r²SCAN": 2.4, "PBEsol": 2.3}, {"member": "TiN(001) with 5.2 more O per nm², 2.6 Å from the electrode's outer plane at interface 1, where Hf191 had seven O and one N", "note": "In r²SCAN this glass's bands lie about 0.3 eV higher in its middle than near its faces, which a charged defect feels, and which the given edges average out. ", "HSE06": 2.69, "LAK": 2.54, "r²SCAN": 2.63, "PBEsol": 2.34}, {"member": "TiN(001), 2.1 Å from the electrode's outer plane at interface 1, where Hf229 had five O and one N", "HSE06": 2.48, "LAK": 2.35, "r²SCAN": 2.55, "PBEsol": 2.45}], "agreement": {"margin": 0.05, "all methods": {"on_each_member's_sign": {"agree": 3, "disagree": 0}, "on_each_pair's_order": {"agree": 0, "disagree": 1, "too_close_to_tell": 2}}, "LAK against HSE06": {"on_each_member's_sign": {"agree": 3, "disagree": 0}, "on_each_pair's_order": {"agree": 2, "disagree": 0, "too_close_to_tell": 1}, "mean_difference": -0.177, "mean_absolute_difference_as_percent_of_the_mean_size": 7.0, "mean_absolute_difference_in_changes_between_members_as_percent_of_their_mean_size": 48.0}, "r²SCAN against HSE06": {"on_each_member's_sign": {"agree": 3, "disagree": 0}, "on_each_pair's_order": {"agree": 2, "disagree": 0, "too_close_to_tell": 1}, "mean_difference": -0.01, "mean_absolute_difference_as_percent_of_the_mean_size": 2.2, "mean_absolute_difference_in_changes_between_members_as_percent_of_their_mean_size": 52.0}, "PBEsol against HSE06": {"on_each_member's_sign": {"agree": 3, "disagree": 0}, "on_each_pair's_order": {"agree": 0, "disagree": 1, "too_close_to_tell": 2}, "mean_difference": -0.173, "mean_absolute_difference_as_percent_of_the_mean_size": 6.8, "mean_absolute_difference_in_changes_between_members_as_percent_of_their_mean_size": 128.0}}}, {"quantity": "the shift of the electron barrier at the nearer interface, scaled in proportion to 10¹⁴ defects per cm², in eV", "methods_and_checks": ["Plane-wave PAW DFT, with waves that fade out about a cutoff of 510 eV and end at 561, a shifted 2×2×1 k-mesh and 0.2 eV of Gaussian smearing, extrapolated to none. The meta-GGA r²SCAN relaxed all the atoms, and so did the screened hybrid HSE06 for a defect that was put over 3.5 Å into the oxide. The other values, with the meta-GGA LAK's and the GGA PBEsol's, are single points on r²SCAN's structures. Each functional's last run had a search for lower electronic states, and a free spin unless a note says otherwise. A hybrid gives the oxide the widest gap of these, and is the least suited to the metal. Against 10 measured barriers for electrons, in stacks with stoichiometric interfaces, HSE06 was 1.34 eV off on average (42% of their size), mostly too low. That failed our check, as it did no better between like cases than predicting no change. Against 8 measured barriers for electrons, in stacks with oxidised interfaces, HSE06 was 0.80 eV off on average (25% of their size), mostly too low. That failed our check, as it did no better between like cases than predicting no change. A defect's shift of the barrier had the measured sign in 9 of 9 cases in HSE06, as a median over sites, though 7 of those medians were under 0.1 eV. No formation energy or size of a shift was checked. The members also differ in their sites' own bonding. Each stack has its own density, of 6 to 11 × 10¹³ defects per cm², and no energy is corrected to a lone defect."], "members": [{"member": "Ru(0001), 2.5 Å from the electrode's outer plane at interface 1, where Hf108 had five O and three Ru", "note": "With a free spin HSE06 makes a false magnet of this electrode (0.26 μB on its average atom), so its values here have no spin. ", "HSE06": 0.13, "LAK": 0.13, "r²SCAN": 0.12, "PBEsol": 0.1}, {"member": "TiN(001) with 5.2 more O per nm², 2.6 Å from the electrode's outer plane at interface 1, where Hf191 had seven O and one N", "note": "In r²SCAN this glass's bands lie about 0.3 eV higher in its middle than near its faces, which a charged defect feels, and which the given edges average out. ", "HSE06": -0.2, "LAK": -0.19, "r²SCAN": -0.17, "PBEsol": -0.16}, {"member": "TiN(001), 2.1 Å from the electrode's outer plane at interface 1, where Hf229 had five O and one N", "HSE06": 0.15, "LAK": 0.15, "r²SCAN": 0.12, "PBEsol": 0.08}], "agreement": {"margin": 0.02, "all methods": {"on_each_member's_sign": {"agree": 3, "disagree": 0}, "on_each_pair's_order": {"agree": 2, "disagree": 0, "too_close_to_tell": 1}}, "LAK against HSE06": {"on_each_member's_sign": {"agree": 3, "disagree": 0}, "on_each_pair's_order": {"agree": 2, "disagree": 0, "too_close_to_tell": 1}, "mean_difference": 0.00333, "mean_absolute_difference_as_percent_of_the_mean_size": 2.1, "mean_absolute_difference_in_changes_between_members_as_percent_of_their_mean_size": 2.9}, "r²SCAN against HSE06": {"on_each_member's_sign": {"agree": 3, "disagree": 0}, "on_each_pair's_order": {"agree": 2, "disagree": 0, "too_close_to_tell": 1}, "mean_difference": -0.00333, "mean_absolute_difference_as_percent_of_the_mean_size": 14.6, "mean_absolute_difference_in_changes_between_members_as_percent_of_their_mean_size": 17.1}, "PBEsol against HSE06": {"on_each_member's_sign": {"agree": 3, "disagree": 0}, "on_each_pair's_order": {"agree": 2, "disagree": 0, "too_close_to_tell": 1}, "mean_difference": -0.02, "mean_absolute_difference_as_percent_of_the_mean_size": 29.2, "mean_absolute_difference_in_changes_between_members_as_percent_of_their_mean_size": 31.4}}}]}